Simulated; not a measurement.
{"formula": "AgMgPO4", "space_group": "P-1", "property": "electric field gradients and quadrupole couplings", "method": {"name": "r²SCAN", "program": "dft", "known_error": "In our tests on 74 crystals, 83 quadrupole couplings of various elements lay typically 10% from the measured ones, and within 25% four times in five, though small ones can be far off."}, "notes": ["The gradients are for atoms at rest. Vzz is the tensor's principal value of largest size. A coupling is the size of eQVzz/h, for the isotope's tabulated quadrupole moment Q (Stone, IAEA, INDC(NDS)-0833, 2021). A site's number counts its element's sites in the structure's order.", "The remaining notes are on the crystal's structure and ground state.", "r²SCAN puts Cu's and Ag's filled d levels too high, so such a compound's gap is typically 0.8 to 1.5 eV too narrow, and can close."], "caution": "Some of these results are doubtful; see the notes after them.", "structure": {"cell": {"a": 5.615, "b": 6.528, "c": 9.514, "alpha": 74.58, "beta": 79.01, "gamma": 77.59}, "sites": [["Ag", "2i", 0.1995, 0.4609, 0.2682], ["Ag", "2i", 0.3016, 0.6166, 0.629], ["Mg", "2i", 0.2134, 0.8326, 0.9332], ["Mg", "2i", 0.3277, 0.9271, 0.2878], ["P", "2i", 0.1828, 0.1402, 0.5943], ["P", "2i", 0.3256, 0.2844, 0.9702], ["O", "2i", 0.0814, 0.7263, 0.3883], ["O", "2i", 0.1389, 0.1563, 0.9501], ["O", "2i", 0.1788, 0.9264, 0.7145], ["O", "2i", 0.2397, 0.5253, 0.925], ["O", "2i", 0.2465, 0.0995, 0.4403], ["O", "2i", 0.3741, 0.2605, 0.6206], ["O", "2i", 0.3757, 0.2094, 0.1345], ["O", "2i", 0.4151, 0.7788, 0.1152]], "relaxed_in": "r²SCAN", "starting_structure": "a guess, made by putting other elements into another crystal's structure, and relaxing or resizing it with learned potentials"}, "values": {"sites": {"Ag1": {"Vzz_1e21_V_per_m2": 14.8, "asymmetry": 0.76}, "Ag2": {"Vzz_1e21_V_per_m2": -11.4, "asymmetry": 0.98}, "Mg1": {"Vzz_1e21_V_per_m2": -0.83, "asymmetry": 0.99, "isotope": "25Mg", "quadrupole_coupling_size_MHz": 4.01, "highest_NQR_line_MHz": 1.06}, "Mg2": {"Vzz_1e21_V_per_m2": 1.68, "asymmetry": 0.48, "Vzz_axis": "at 89° to its shortest bond (to O)", "isotope": "25Mg", "quadrupole_coupling_size_MHz": 8.08, "highest_NQR_line_MHz": 2.33}, "P1": {"Vzz_1e21_V_per_m2": -1.18, "asymmetry": 0.85}, "P2": {"Vzz_1e21_V_per_m2": -2.12, "asymmetry": 0.91}, "O1": {"Vzz_1e21_V_per_m2": 8.57, "asymmetry": 0.36, "isotope": "17O", "quadrupole_coupling_size_MHz": 5.31, "highest_NQR_line_MHz": 1.55}, "O2": {"Vzz_1e21_V_per_m2": 8.93, "asymmetry": 0.35, "isotope": "17O", "quadrupole_coupling_size_MHz": 5.53, "highest_NQR_line_MHz": 1.62}, "O3": {"Vzz_1e21_V_per_m2": 8.43, "asymmetry": 0.38, "isotope": "17O", "quadrupole_coupling_size_MHz": 5.22, "highest_NQR_line_MHz": 1.52}, "O4": {"Vzz_1e21_V_per_m2": 8.85, "asymmetry": 0.46, "isotope": "17O", "quadrupole_coupling_size_MHz": 5.48, "highest_NQR_line_MHz": 1.58}, "O5": {"Vzz_1e21_V_per_m2": 8.79, "asymmetry": 0.42, "isotope": "17O", "quadrupole_coupling_size_MHz": 5.44, "highest_NQR_line_MHz": 1.58}, "O6": {"Vzz_1e21_V_per_m2": 8.9, "asymmetry": 0.5, "isotope": "17O", "quadrupole_coupling_size_MHz": 5.51, "highest_NQR_line_MHz": 1.58}, "O7": {"Vzz_1e21_V_per_m2": 8.05, "asymmetry": 0.38, "isotope": "17O", "quadrupole_coupling_size_MHz": 4.98, "highest_NQR_line_MHz": 1.45}, "O8": {"Vzz_1e21_V_per_m2": 8.56, "asymmetry": 0.32, "isotope": "17O", "quadrupole_coupling_size_MHz": 5.3, "highest_NQR_line_MHz": 1.56}}}, "ground_state": {"method": "r²SCAN", "program": "dft", "energy_above_hull_meV_per_atom": 0, "magnetic_order": "none"}, "notes_on_the_results": {"notes": ["Where the asymmetry is near 1, Vzz's sign and axis say little."]}, "run_times": {"this_property": ["r²SCAN single point with electric field gradients (28 atoms, 140 k-points): 16 s on 16 vCPUs (AMD EPYC)."]}}